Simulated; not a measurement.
{"subject": "Diffusion of one Ta adatom on Si(111), with one CH₃ on each top Si atom", "series": ["Adatoms on Si(111), with one CH₃ on each top Si atom, in which the adatom changes"], "substrate": "The cell has C₉H₃₆Si₅₄ and one adatom, in 11.53 × 11.53 Å at 120°, and is 26.4 Å high. The slab was cut from the bulk crystal, with 3 bilayers and an H-capped back. The lowest bilayer and its H are held. Its lattice constants are r²SCAN+rVV10's. The clean slab was relaxed in each semilocal method, also from one random shake, which found nothing lower by over 0.02 eV.", "method": {"r²SCAN+rVV10": "Plane-wave PAW in the DFT code, with a cutoff of 510 eV (the middle of a smooth one), 2 × 2 k-points centred on Γ, Gaussian smearing of 0.01 eV extrapolated to zero, and a dipole correction. Spin is collinear, with a free moment. Each site and saddle is converged to 0.03 eV/Å on DFT's own forces, and each saddle's DFT curvature along its path is negative or nearly zero, unless a doubt says otherwise. Forces had an SCF tolerance of 1e-6 eV an atom, which is looser than the default. Each energy had the default, and the program's search for lower electronic states.", "rev-vdW-DF2": "Converged in the same way in the same cell, with a cutoff of 510 eV. Its points began at r²SCAN+rVV10's, and it had no search of its own for other sites or paths.", "PBEsol": "Converged in the same way in the same cell, with a cutoff of 510 eV. Its points began at r²SCAN+rVV10's, and it had no search of its own for other sites or paths.", "HSE06+D3(BJ)": "Single points on r²SCAN+rVV10's structures, at 510 eV, with the search for lower electronic states. D3 has its published weights, under which its coefficients can jump along a path, so the barriers are HSE06's without it. Only each route's highest saddle was repeated.", "search": "The learned potential PET-MAD-S v1.6.0, corrected to this case's 217 r²SCAN+rVV10 points, proposed the structures. From 8 unlike places it found 40 sites and traced 72 paths between sites. Exchange with the surface's atoms isn't covered. Those counts may include copies that differ only by a turn of a methyl group. Every energy here is DFT's, but which sites a saddle joins, and the stability of each point in other directions, rest on that corrected potential. Two uncorrected potentials also relaxed starts on and between the surface's caps, and gave no new low site. Routes that stop at a minimum beneath the surface weren't sought.", "left_out": "The energies have no zero-point or thermal part, and no spin–orbit coupling. The cell is neutral, and the surface has no defects but those named."}, "known_errors": ["Against 87 measured barriers on flat faces, mostly of metals, r²SCAN+rVV10's median error is 26% (0.08 eV), more often too high than too low, which misses our mark of 20%. Between cases that share an adatom or a substrate and differ by over 0.1 eV, it has the right order in 169 of 186 pairs, with a mean error of 47% of the mean difference. The measurements have errors too, and those of different laboratories sometimes differ severalfold. Only 9 of them aren't on metals (Ge(001), Si(001), TiO2(110), graphene), and there the median error is 31% (0.09 eV), or 26% in PBEsol.", "Against 26 measured adsorption energies of metal atoms, nearly all on metals, r²SCAN+rVV10's median error is 26% (0.53 eV; always guessing the measured median gives 15%), and it binds too strongly in 21. That misses our mark of 10%.", "A harder search from other starts, begun on another potential, was made for 19 random cases of this sort (4 slower ones, on the less symmetric faces above all, had not ended, and may do worse). It changed 1 of 18 barriers by over 0.03 eV (+0.12 eV), and 3 more had a value in only one of the searches. Rearranged structures are only met by chance, and it met one over 0.1 eV below the usual search's lowest in 4 of those cases. In one its lowest site was 0.1 eV (3%) lower.", "Thicker or wider slabs of this sort weren't tried with an adatom."], "meanings": "An adsorption energy is from the clean slab and the free atom, and is negative where the atom binds. A barrier for hopping is the highest saddle on the lowest route that was found from the adatom's lowest site to a copy of it, less that site's energy. A structure counts as rearranged, and not as a site, if an atom of the slab has left its place, or if the adatom lies over 2 Å below where it would touch the slab from above (by covalent radii). The capping C isn't counted in that height, so a site may lie between the caps or under them. At a site no such C has come off the slab. Hydrogen isn't counted in that height, and at a site the hydrogens may have turned, and one may have left its atom, by up to 4.2 Å.", "doubts": ["Some of these results are doubtful; see the notes after them."], "energies_eV": {"adsorption energy at the search's lowest site, which is only metastable": {"r²SCAN+rVV10": -3.579, "rev-vdW-DF2": -3.566, "PBEsol": -4.705, "HSE06+D3(BJ)": -3.471}, "adsorption energy in a structure with a surface bond to H opened": {"r²SCAN+rVV10": -4.24, "rev-vdW-DF2": -4.117, "PBEsol": -4.715}, "adsorption energy in the rearranged structure": {"r²SCAN+rVV10": -4.311}}, "not_found": ["r²SCAN+rVV10 has no barrier for hopping in the easiest direction, as its search ended at its limit of paths or time with no route for that."], "agreement_between_methods": ["The adsorption energy spans 1.234 eV among these 4 methods, or 32% of their mean size.", "The adsorption energy in a structure with a surface bond to H opened spans 0.598 eV among these 3 methods, or 14% of their mean size.", "They agree on the sign of each energy that more than one of them gives."], "sites_and_saddles_in_r²SCAN+rVV10": {"lowest site": {"nearest_neighbours_A": "1 H at 1.76, 1 H at 2.21, 1 C at 2.21, 1 Si at 2.44, 1 Si at 2.52, 2 Si at 2.55, 1 C at 2.67, 1 Si at 2.74, 1 H at 2.84, 1 Si at 2.86", "height_over_the_clean_slab's_outermost_atom_A": -1.53, "most_displaced_atom_of_the_slab_but_any_H_that_keeps_its_bond": "H, by 2.07 Å, with its neighbours 1 Ta at 1.76 Å", "adatom's_Hirshfeld_moment_muB": 0.45, "cell's_moment_muB": 1.0, "highest_filled_and_lowest_empty_level_at_the_sampled_k_points_from_the_vacuum_eV": {"r²SCAN+rVV10": [-3.58, -3.17], "HSE06+D3(BJ)": [-3.72, -2.99]}, "atoms_around_the_adatom_A": "Ta 0.00 0.00 0.00; H -0.61 0.43 1.59; H 1.22 0.81 1.66; C 0.33 -1.94 1.01; Si -1.96 1.46 -0.06; Si -1.67 -1.05 -1.57; Si 2.08 1.22 -0.81; Si 0.27 -2.41 -0.79; C 2.16 1.12 1.11; Si 0.04 2.32 -1.47; H 1.31 -2.05 1.47; Si 2.10 -1.12 -1.58; H -0.45 -2.33 1.66; H 2.92 0.41 1.42; H 2.39 2.10 1.52; H -3.07 -1.14 1.45; H -2.67 1.15 2.23; C -2.56 2.07 1.65; H -1.77 2.63 2.14; H 0.64 3.64 1.55"}, "rearranged structure": {"energy_over_the_lowest_site_eV": -0.731, "nearest_neighbours_A": "2 C at 2.12, 1 C at 2.14, 1 Si at 2.57", "height_over_the_clean_slab's_outermost_atom_A": -0.49, "most_displaced_atom_of_the_slab_but_any_H_that_keeps_its_bond": "H, by 4.57 Å, with its neighbours 1 H at 0.74 Å", "adatom's_Bader_charge_e": 1.81, "adatom's_Hirshfeld_moment_muB": 0.65, "cell's_moment_muB": 1.0, "highest_filled_and_lowest_empty_level_at_the_sampled_k_points_from_the_vacuum_eV": {"r²SCAN+rVV10": [-3.43, -2.91]}, "atoms_around_the_adatom_A": "Ta 0.00 0.00 0.00; C 0.04 -2.11 0.05; C 1.93 0.88 0.05; C -0.85 0.52 1.89; Si -1.65 0.92 -1.73; H 2.62 0.18 0.54; H -0.89 1.62 1.95; H -0.90 -2.54 0.41; H -1.89 0.16 1.98; H 0.88 -2.52 0.64; H -0.28 0.15 2.74; H 2.02 1.86 0.52; Si 2.17 0.96 -1.83; Si 0.20 -2.39 -1.83; Si 0.23 2.05 -2.63; Si -1.70 -1.25 -2.65; H -3.20 -1.40 0.46; Si 2.15 -1.27 -2.59; H 0.97 3.60 0.50; H -0.77 3.87 0.44; H 3.04 -2.52 0.49"}, "structure with a surface bond to H opened": {"found": "Apart from the search, by a relaxation that began with the atom inside such a bond. Here one C–H bond has gone from 1.09 to 3.07 Å, with that H 1.74 Å from the adatom, and one Si–C bond has gone from 1.91 to 3.96 Å, with that C 2.12 Å from the adatom. Any other method relaxed this structure.", "nearest_neighbours_A": "1 H at 1.74, 1 C at 2.12, 1 C at 2.13, 1 H at 2.48, 1 Si at 2.55", "height_over_the_clean_slab's_outermost_atom_A": -0.08, "most_displaced_atom_of_the_slab_but_any_H_that_keeps_its_bond": "H, by 2.49 Å, with its neighbours 1 Ta at 1.74 Å", "adatom's_Hirshfeld_moment_muB": 0.74, "atoms_around_the_adatom_A": "Ta 0.00 0.00 0.00; H -0.36 1.59 0.59; C -0.88 -0.99 1.65; C 2.11 0.01 -0.32; H 2.26 1.04 0.09; Si -1.39 0.04 -2.13; H 0.97 -2.39 0.09; H -0.14 -0.88 2.46; H -1.76 -0.39 1.94; H 2.73 -0.67 0.26; H -1.17 -2.04 1.59; Si 0.52 1.22 -2.97; Si 2.43 0.07 -2.19; C 0.56 -3.30 -0.37; H 1.33 3.16 0.18; H -0.44 -3.46 0.03; H -2.78 -2.17 -0.06; H -2.53 2.61 0.04; H -0.35 3.67 0.13; C 0.62 3.80 -0.35; Si -1.36 -2.13 -3.05; Si 0.55 -3.26 -2.27; Si 0.56 3.47 -2.22"}}, "clean_surface": {"band_edges_on_a_Γ_centred_3x3_mesh_from_the_vacuum_eV": {"r²SCAN+rVV10": [-3.96, -2.72], "HSE06+D3(BJ)": [-4.23, -2.56]}, "the_same_at_the_k_points_of_the_adatom's_runs,_which_can_miss_the_edges": {"r²SCAN+rVV10": [-3.96, -2.73], "HSE06+D3(BJ)": [-4.23, -2.56]}}, "free_atom": {"moment_muB": {"r²SCAN+rVV10": 3.0, "rev-vdW-DF2": 3.0, "PBEsol": 3.0, "HSE06+D3(BJ)": 3.0}}, "notes_on_the_results": {"doubts": ["The search's lowest site has opened a bond of the surface's caps. A separate start, with the atom inside one of the surface's bonds to H, ended with one C–H bond open, 0.66 eV lower in r²SCAN+rVV10. So any barriers are those of a metastable adatom, and the barrier to that reaction wasn't calculated.", "The search in r²SCAN+rVV10 stopped at its limit of paths or time, with rival routes untraced, so a barrier may be too high.", "The search met a structure in which the atom has gone beneath the surface, or displaced or reacted with its atoms, and which is 0.73 eV lower in r²SCAN+rVV10. So any barriers are those of a metastable adatom, and the barrier to that structure, which wasn't calculated, may be lower.", "At the lowest site one C–H bond has gone from 1.09 to 2.62 Å, with that H 1.76 Å from the adatom. So the adsorption energy includes a partial or whole reaction with the surface, and a hop may break and remake such bonds."]}, "run_times": ["r²SCAN+rVV10 relaxation of a clean slab (99 atoms): 86 s on 16 vCPUs (AMD EPYC).", "search for sites and paths on the learned potential PET-MAD-S v1.6.0 (100 atoms): 10,227 s on 8 vCPUs (AMD EPYC).", "r²SCAN+rVV10 single points that steer the search in the DFT code, 21 runs (100 atoms): 95 to 344 s each on 16 vCPUs (AMD EPYC, AMD EPYC 9755, Intel Xeon, Intel Xeon 6975P-C).", "search for sites and paths on the learned potential PET-MAD-S v1.6.0, corrected to the DFT points so far, 6 runs (100 atoms): 19,464 to 31,872 s each on 16 vCPUs (AMD EPYC, Intel Xeon).", "r²SCAN+rVV10 single points that steer the search in the DFT code, 39 runs (100 atoms): 11 to 26 s each on one H100.", "r²SCAN+rVV10 points that settle a minimum, and its search for lower states, in the DFT code, 11 runs (100 atoms): 39 to 98 s each on one H100.", "r²SCAN+rVV10 points that settle a saddle, and its search for lower states, in the DFT code, 6 runs (100 atoms): 30 to 84 s each on one H100.", "search for sites between the caps, on the learned potential PET-MAD-S v1.6.0 (100 atoms): 137 s on 16 vCPUs (AMD EPYC).", "search for sites between the caps, on the learned potential PET-OMat-S v1.0.0 (100 atoms): 55 s on 16 vCPUs (Intel Xeon).", "r²SCAN+rVV10 single point of a clean slab, with the search for lower states, in the DFT code (99 atoms): 66 s on 16 vCPUs (AMD EPYC).", "r²SCAN+rVV10 states of a free atom in the DFT code (1 atoms): 64 s on 8 vCPUs (AMD EPYC).", "r²SCAN+rVV10 single point of a clean slab, for its band edges, in the DFT code (99 atoms): 8 s on one H200.", "rev-vdW-DF2 relaxation of a clean slab, 2 runs (99 atoms): 27 to 141 s each on 16 vCPUs (AMD EPYC).", "rev-vdW-DF2 points that settle a minimum, and its search for lower states, in the DFT code, 2 runs (100 atoms): 33 to 39 s each on one H100.", "PBEsol relaxation of a clean slab, 2 runs (99 atoms): 20 to 105 s each on 16 vCPUs (AMD EPYC, Intel Xeon).", "PBEsol points that settle a minimum, and its search for lower states, in the DFT code, 2 runs (100 atoms): 32 to 58 s each on one H100.", "rev-vdW-DF2 single point of a clean slab, with the search for lower states, in the DFT code (99 atoms): 82 s on 16 vCPUs (AMD EPYC).", "rev-vdW-DF2 states of a free atom in the DFT code (1 atoms): 44 s on 8 vCPUs (AMD EPYC).", "PBEsol single point of a clean slab, with the search for lower states, in the DFT code (99 atoms): 137 s on 16 vCPUs (Intel Xeon).", "PBEsol states of a free atom in the DFT code (1 atoms): 22 s on 8 vCPUs (AMD EPYC).", "HSE06+D3(BJ) single point of a clean slab, with the search for lower states, in the DFT code (99 atoms): 576 s on 32 vCPUs (AMD EPYC 9755).", "HSE06+D3(BJ) states of a free atom in the DFT code (1 atoms): 63 s on 8 vCPUs (AMD EPYC).", "HSE06+D3(BJ) single point of a clean slab, for its band edges, in the DFT code (99 atoms): 78 s on 32 vCPUs (AMD EPYC 9755).", "HSE06+D3(BJ) single points, with the search for lower states, in the DFT code (100 atoms): 36 s on one H100."]}